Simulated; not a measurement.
{"material": "amorphous Sn₀.₆Zr₀.₄O₂ on GaP", "family": "amorphous insulators on silicon, germanium and other cubic channels", "design": {"channel": "GaP", "host": "Sn", "guest": "Zr", "share": 0.4, "nitrogen": 0}, "what": "one cell of amorphous Sn₀.₆Zr₀.₄O₂", "formula": "Sn21Zr14O70", "method": "Quenched from the melt with the learned potential PET-MAD, which also gave the vibrations, and relaxed with its cell in r²SCAN (our DFT code). The gap with vibrations is from one snapshot, so its difference from the gap at rest is noisy. A gap is at Γ. It passes over one filled level for every 20 anions, and up to as many empty ones that are spread over fewer than ten atoms. The optical permittivity is from r²SCAN in VASP.", "check_against_measurements": {"summary": "This method failed its check, against internal photoemission from one group on 12 channels and photoemission from seven groups on silicon. Between channels, a change in the insulator's conduction edge over the channel's valence edge was 0.68 eV off (root mean square), where 0.5 was allowed and predicting no change gives 0.70. A change of insulator was 0.69 eV off for electrons, against 0.64, and 0.87 for holes, against 0.92. Without silica, both were about twice as far off as predicting no change. Against internal photoemission, the conduction edges of insulators other than silica lay 0.5 eV too low on silicon, on average, and 0.5 eV too high on germanium. Barriers for holes were 0.7 eV too high on average, and Al₂O₃'s and HfO₂'s on silicon 0.9 to 2.3 eV too high. Nine of the alloy channels weren't compared, SiGe among them. The channel's gap, which the barrier for electrons subtracts, is unchecked, as are the density, the permittivity and the bonds.", "properties": {}}, "caveats": ["By our own rule, a cell is partly crystallised if its cations' strongest Bragg peak is over half a perfect crystal's. Glassy ones have 0.15 to 0.4 of it, and some lie between.", "The hybrid's gaps of these glasses can miss those of real films by about 2 eV either way. Silica's is 9.9 eV against a measured 8.9 (Afanas'ev and Stesmans, 2000)."], "quench_ps": 14.4, "partly_crystallised": false, "density_g_cm3": 5.827, "optical_permittivity_zz": 4.134, "gap_ev": {"r2scan": 2.569, "hse06": 3.611, "dielectric_dependent_pbe0": 4.28, "dielectric_dependent_pbe0_with_vibrations": 4.092}, "cations": {"Sn": {"anions_around": 5.762, "median_bond_angstrom": 2.069}, "Zr": {"anions_around": 7.0, "median_bond_angstrom": 2.165}}, "largest_force_left_ev_angstrom": 0.048, "structure_from_learned_potential": {"lattice_angstrom": [[11.227, 0.0, 0.0], [0.0, 11.227, 0.0], [0.0, 0.0, 11.227]], "sites_fractional": [["Sn", 0.7558, 0.2387, 0.7258], ["O", 0.7053, 0.5931, 0.2877], ["Sn", 0.869, 0.6309, 0.3384], ["Zr", 0.9137, 0.6956, 0.8706], ["Sn", 0.6082, 0.4631, 0.6978], ["O", 0.3433, 0.4905, 0.4826], ["O", 0.0888, 0.0659, 0.6962], ["Zr", 0.2107, 0.1683, 0.8031], ["Zr", 0.3422, 0.6391, 0.3739], ["O", 0.0952, 0.2341, 0.9145], ["Zr", 0.069, 0.1374, 0.254], ["O", 0.1116, 0.436, 0.5263], ["O", 0.887, 0.4764, 0.4648], ["O", 0.4967, 0.7634, 0.2857], ["O", 0.9238, 0.858, 0.755], ["O", 0.2929, 0.5789, 0.7168], ["O", 0.6187, 0.1655, 0.0287], ["Sn", 0.7855, 0.9617, 0.3672], ["O", 0.188, 0.0019, 0.899], ["O", 0.9425, 0.6268, 0.682], ["O", 0.6087, 0.5443, 0.5395], ["Sn", 0.0755, 0.4166, 0.3481], ["O", 0.1845, 0.5566, 0.3292], ["Sn", 0.9552, 0.0896, 0.567], ["Sn", 0.1542, 0.5842, 0.1504], ["O", 0.4081, 0.2466, 0.4303], ["Zr", 0.1128, 0.4024, 0.9463], ["O", 0.5383, 0.6002, 0.7785], ["O", 0.9579, 0.2831, 0.3379], ["O", 0.4178, 0.746, 0.9433], ["O", 0.9103, 0.2707, 0.6043], ["O", 0.7887, 0.7111, 0.4881], ["O", 0.5797, 0.8728, 0.7571], ["O", 0.3303, 0.6267, 0.1838], ["Sn", 0.2632, 0.1448, 0.4892], ["O", 0.9497, 0.1696, 0.1287], ["O", 0.1097, 0.7493, 0.1472], ["Zr", 0.6066, 0.461, 0.1948], ["Sn", 0.7463, 0.9592, 0.7958], ["O", 0.1955, 0.2739, 0.3342], ["O", 0.7498, 0.5938, 0.9098], ["O", 0.6114, 0.8537, 0.0603], ["Sn", 0.7944, 0.8713, 0.0955], ["Sn", 0.3632, 0.2182, 0.2531], ["O", 0.1274, 0.9775, 0.1672], ["Sn", 0.9422, 0.773, 0.5732], ["O", 0.4238, 0.073, 0.9972], ["O", 0.7964, 0.4282, 0.736], ["Sn", 0.553, 0.0199, 0.1138], ["O", 0.9665, 0.9798, 0.3073], ["O", 0.6215, 0.9005, 0.4157], ["O", 0.1287, 0.4095, 0.1279], ["O", 0.7508, 0.7949, 0.8621], ["Zr", 0.6115, 0.6964, 0.4277], ["Zr", 0.5084, 0.3983, 0.4611], ["O", 0.3327, 0.2918, 0.8706], ["O", 0.496, 0.0795, 0.2675], ["O", 0.0896, 0.1055, 0.4545], ["O", 0.2399, 0.2402, 0.6335], ["O", 0.213, 0.5624, 0.9719], ["Zr", 0.9736, 0.4527, 0.6427], ["O", 0.2393, 0.1721, 0.1302], ["O", 0.6712, 0.3105, 0.5776], ["O", 0.7352, 0.024, 0.1886], ["Zr", 0.273, 0.6803, 0.8498], ["Sn", 0.8057, 0.311, 0.4375], ["O", 0.7397, 0.3716, 0.0915], ["O", 0.3805, 1.0, 0.5364], ["O", 0.0065, 0.7312, 0.4023], ["O", 0.4558, 0.3791, 0.643], ["O", 0.1054, 0.8332, 0.5944], ["Sn", 0.0952, 0.847, 0.2915], ["O", 0.386, 0.9047, 0.1485], ["Sn", 0.7906, 0.4261, 0.9287], ["Sn", 0.4299, 0.9381, 0.6943], ["O", 0.4654, 0.3489, 0.1915], ["Sn", 0.2632, 0.0086, 0.0603], ["O", 0.8087, 0.1283, 0.4439], ["Sn", 0.112, 0.8972, 0.7585], ["O", 0.8396, 0.0807, 0.7066], ["O", 0.5008, 0.5429, 0.3391], ["O", 0.632, 0.113, 0.7829], ["Zr", 0.4897, 0.2028, 0.8779], ["O", 0.9082, 0.7609, 0.0313], ["O", 0.8363, 0.2544, 0.8952], ["Zr", 0.272, 0.427, 0.6344], ["O", 0.3889, 0.0939, 0.7677], ["O", 0.4473, 0.7529, 0.4926], ["O", 0.8082, 0.8066, 0.2625], ["O", 0.2614, 0.8146, 0.3581], ["O", 0.8035, 0.004, 0.9663], ["O", 0.9589, 0.4997, 0.9267], ["O", 0.5688, 0.6026, 0.0682], ["Sn", 0.4524, 0.7334, 0.1186], ["O", 0.8722, 0.931, 0.5267], ["O", 0.1015, 0.7458, 0.8578], ["Sn", 0.7959, 0.1705, 0.0528], ["O", 0.286, 0.0571, 0.3358], ["O", 0.6162, 0.3474, 0.8415], ["O", 0.9752, 0.5329, 0.2384], ["Zr", 0.6004, 0.7015, 0.8988], ["O", 0.6591, 0.3551, 0.3442], ["O", 0.2946, 0.8437, 0.7516], ["Zr", 0.4208, 0.919, 0.3683], ["O", 0.1136, 0.4182, 0.7526]]}, "structure_after_r2scan": {"lattice_angstrom": [[10.806, 0.187, -0.118], [0.187, 11.124, 0.376], [-0.118, 0.376, 11.61]], "sites_fractional": [["Sn", 0.7574, 0.2339, 0.7104], ["O", 0.7069, 0.6077, 0.2801], ["Sn", 0.8799, 0.6328, 0.3273], ["Zr", 0.9116, 0.6824, 0.8689], ["Sn", 0.5979, 0.4978, 0.7255], ["O", 0.3555, 0.5072, 0.5163], ["O", 0.0773, 0.0627, 0.6951], ["Zr", 0.1892, 0.1702, 0.7908], ["Zr", 0.3418, 0.6399, 0.3752], ["O", 0.1495, 0.2148, 0.9513], ["Zr", 0.0767, 0.1456, 0.2647], ["O", 0.1191, 0.4431, 0.5462], ["O", 0.8981, 0.4698, 0.4612], ["O", 0.4917, 0.7699, 0.2819], ["O", 0.9103, 0.8533, 0.7691], ["O", 0.2127, 0.5325, 0.7603], ["O", 0.6272, 0.1658, 0.0185], ["Sn", 0.7938, 0.9615, 0.3503], ["O", 0.176, 0.9976, 0.8925], ["O", 0.9393, 0.6196, 0.6789], ["O", 0.6156, 0.5534, 0.5607], ["Sn", 0.0755, 0.4183, 0.3778], ["O", 0.207, 0.5287, 0.3236], ["Sn", 0.9516, 0.0722, 0.5571], ["Sn", 0.1592, 0.5714, 0.1493], ["O", 0.4234, 0.257, 0.433], ["Zr", 0.1466, 0.4035, 0.9283], ["O", 0.4743, 0.6174, 0.7906], ["O", 0.9636, 0.2855, 0.3392], ["O", 0.4015, 0.7658, 0.948], ["O", 0.9126, 0.2599, 0.5923], ["O", 0.7995, 0.7022, 0.4707], ["O", 0.5803, 0.8758, 0.764], ["O", 0.3338, 0.6337, 0.1882], ["Sn", 0.2718, 0.1524, 0.4876], ["O", 0.9474, 0.184, 0.1397], ["O", 0.1029, 0.7415, 0.1455], ["Zr", 0.6097, 0.472, 0.1923], ["Sn", 0.7493, 0.9556, 0.8033], ["O", 0.2014, 0.2794, 0.3485], ["O", 0.7169, 0.5834, 0.8494], ["O", 0.6017, 0.8652, 0.0603], ["Sn", 0.7924, 0.843, 0.0806], ["Sn", 0.3765, 0.2314, 0.2617], ["O", 0.1187, 0.9907, 0.1585], ["Sn", 0.9531, 0.7564, 0.5569], ["O", 0.4088, 0.1233, 0.0008], ["O", 0.7853, 0.4117, 0.7256], ["Sn", 0.5427, 0.0333, 0.1107], ["O", 0.9801, 0.9827, 0.32], ["O", 0.6312, 0.8932, 0.3981], ["O", 0.1222, 0.41, 0.0956], ["O", 0.743, 0.7959, 0.8988], ["Zr", 0.6163, 0.6939, 0.4235], ["Zr", 0.5245, 0.4006, 0.4811], ["O", 0.3199, 0.3205, 0.836], ["O", 0.5065, 0.0883, 0.2642], ["O", 0.0958, 0.1047, 0.4613], ["O", 0.2501, 0.2396, 0.6256], ["O", 0.2393, 0.5611, 0.9818], ["Zr", 0.9692, 0.4411, 0.6491], ["O", 0.2369, 0.1864, 0.1596], ["O", 0.6728, 0.2906, 0.5578], ["O", 0.7409, 0.0128, 0.1755], ["Zr", 0.2824, 0.6665, 0.8453], ["Sn", 0.81, 0.3037, 0.4327], ["O", 0.7354, 0.4064, 0.0851], ["O", 0.3931, 0.0042, 0.5422], ["O", 0.0285, 0.7184, 0.4005], ["O", 0.4799, 0.3729, 0.6661], ["O", 0.0994, 0.8359, 0.6077], ["Sn", 0.0936, 0.8463, 0.2731], ["O", 0.3772, 0.9331, 0.1318], ["Sn", 0.7858, 0.4174, 0.9228], ["Sn", 0.4215, 0.9486, 0.7045], ["O", 0.465, 0.364, 0.1833], ["Sn", 0.2384, 0.0561, 0.0459], ["O", 0.8101, 0.1212, 0.4288], ["Sn", 0.1025, 0.8922, 0.767], ["O", 0.8245, 0.0683, 0.6881], ["O", 0.5054, 0.5446, 0.3549], ["O", 0.6301, 0.1239, 0.7883], ["Zr", 0.4883, 0.2232, 0.8688], ["O", 0.8904, 0.6986, 0.0361], ["O", 0.8372, 0.2449, 0.8932], ["Zr", 0.2839, 0.4157, 0.6543], ["O", 0.3783, 0.0985, 0.7771], ["O", 0.4512, 0.757, 0.4869], ["O", 0.8482, 0.8078, 0.2464], ["O", 0.2618, 0.8189, 0.3503], ["O", 0.8288, 0.9889, 0.9646], ["O", 0.9574, 0.4931, 0.8987], ["O", 0.5695, 0.6244, 0.0662], ["Sn", 0.439, 0.7578, 0.1188], ["O", 0.8685, 0.9169, 0.5185], ["O", 0.0994, 0.7342, 0.8623], ["Sn", 0.8103, 0.1453, 0.0458], ["O", 0.294, 0.0625, 0.3459], ["O", 0.6032, 0.3725, 0.8656], ["O", 0.9877, 0.5253, 0.244], ["Zr", 0.5794, 0.7102, 0.9048], ["O", 0.6616, 0.3671, 0.3438], ["O", 0.2915, 0.8374, 0.7468], ["Zr", 0.4249, 0.9199, 0.3746], ["O", 0.0807, 0.3366, 0.7596]]}, "run_times": ["r²SCAN and HSE06 on the channel's crystal in our DFT code (8 atoms): 15 s on 16 vCPUs (AMD EPYC).", "melt, quench and vibrations of the glass with PET-MAD, 6 runs (105 atoms): 2,007 to 2,516 s each on 4 vCPUs (AMD EPYC).", "r²SCAN relaxation of the glass in our DFT code, 6 runs (105 atoms): 172 to 466 s each on 16 vCPUs (AMD EPYC, Intel Xeon).", "levels of the glass in our DFT code, once with HSE06 and twice with dielectric-dependent PBE0, 6 runs (105 atoms): 337 to 797 s each on 16 vCPUs (AMD EPYC, Intel Xeon).", "melt and quench of the insulator on the channel with PET-MAD, 10 runs (220 atoms): 513 to 1,322 s each on 16 vCPUs (AMD EPYC, Intel Xeon).", "r²SCAN relaxation of the stack in our DFT code, 10 runs (220 atoms): 139 to 476 s each on 16 vCPUs (Intel Xeon)."]}